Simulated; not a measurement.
{"formula": "Al", "space_group": "Fm-3m", "property": "relaxed structure and ground state", "method": {"name": "rev-vdW-DF2", "program": "VASP 6.6.1", "in_general": "The crystal is relaxed with density functional theory in VASP, a plane-wave PAW code, using rev-vdW-DF2, a nonlocal van der Waals functional, with spin. DFT starts from a learned potential's guess (PET-MAD or PET-OMat) where that lies near the starting structure, and from the starting structure too where the guess goes far. A few collinear magnetic orders are tried wherever a moment survives, and the relaxation keeps the starting symmetry unless such an order lowers it. All this is at 0 K, for perfectly ordered crystals, without zero-point energy, spin–orbit coupling or a Hubbard U. VASP gives the energies, forces and stresses, and our own optimiser moves the atoms and the cell, with the stress corrected for the finite cutoff."}, "structure": {"cell": {"a": 4.037}, "sites": [["Al", "4a", 0, 0, 0]], "relaxed_in": "rev-vdW-DF2", "starting_structure": "a measured one from the Crystallography Open Database", "before_relaxation": {"space_group": "Fm-3m", "cell": {"a": 4.05}, "sites": [["Al", "4a", 0, 0, 0]]}}, "values": {"volume_Å3_per_atom": 16.45, "density_g_per_cm3": 2.72, "formation_energy_eV_per_atom": 0.0, "band_gap_eV": 0.0, "magnetic_order": "none"}, "measured": ["Measured at 298 K: a = 4.050 Å (Straumanis, Journal of Applied Physics, 1949; COD 9012002). The relaxed volume is 1.0% smaller."], "notes_on_the_results": {"notes": ["Relaxed Al: space group Fm-3m, 1 atom in the primitive cell, 16.45 Å³ per atom, 2.72 g/cm³", "Neighbours: Al has 12 Al at 2.85 Å [cuboctahedron].", "Formation energy: 0.000 eV per atom, from fcc Al (space group Fm-3m).", "Magnetism: no moments survive from a start with parallel spins.", "Band gap (rev-vdW-DF2): none, so it is a metal. The density of states at the Fermi level, averaged over about 0.1 eV, is 0.39 per eV per atom."]}, "run_times": {"this_calculation": ["VASP, rev-vdW-DF2 single point (1 atom, 7×7×7 k-mesh, spin-polarised, light settings): 6 s on 16 vCPUs (AMD EPYC).", "The learned potential PET-OMat, finite-difference Hessian to precondition DFT's relaxation, 2 runs (1 atom): 10 s each on 4 vCPUs (AMD EPYC).", "VASP, rev-vdW-DF2 relaxation, 2 runs (1 atom, 3 steps): 23 s (14×14×14 k-mesh) and 23 s (19×19×19 k-mesh) on 16 vCPUs (AMD EPYC).", "VASP, rev-vdW-DF2 single point with band energies (1 atom, 14×14×14 k-mesh, bands at 199 k-points): 16 s on 16 vCPUs (AMD EPYC).", "Together these used 19 vCPU-minutes."]}}